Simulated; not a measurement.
{"formula": "InCrO4F", "space_group": "C2/m", "property": "surface energy and band edges", "of": {"face": "(2 0 -1)", "termination": "O, with F at 0.49 Å beneath it as cut"}, "method": {"name": "r²SCAN on a slab, with HSE06 for the band edges that are marked so", "program": "dft", "known_error": "In our tests on ten faces, ionisation energies were on average 0.4 eV off in HSE06 and 0.8 in r²SCAN, and up to 1.1 and 1.7 too low (MgO), and seven faces' affinities 0.3 and 0.4 eV off on average, and up to 0.9 and 1.2; the surface energy is untested."}, "notes": ["The band edges are the crystal's own, and leave out the face's states in the gap.", "The cut breaks 3.9 In–O (2.12 Å) bonds per nm², for the two new faces together.", "The slab is bare and stoichiometric. A learned potential (PET-OMat) chose its cut and starting positions, from which r²SCAN relaxed it, with its middle held. A reconstruction may have been missed.", "The remaining notes are on the crystal's structure and ground state.", "In a chromate or an alkali metal's vanadate, the gap in r²SCAN can be too wide, as four were by 15 to 23% in our tests."], "values": {"surface_energy_J_per_m2": 0.33, "ionisation_energy_eV": 8.44, "electron_affinity_eV": 5.71, "ionisation_energy_hse06_eV": 9.17, "electron_affinity_hse06_eV": 5.35, "gap_at_face_eV": 2.57, "filled_surface_states_above_valence_top_eV": 0.16, "tensile_surface_stress_averaged_over_directions_N_per_m": 0.1, "outer_atoms_move_out_from_slab_middle_A": {"O": -0.15}}, "structure": {"cell": {"a": 8.607, "b": 6.9, "c": 8.431, "beta": 119.31}, "sites": [["In", "4i", 0.1744, 0, 0.2082], ["Cr", "4i", 0.3528, 0, 0.6885], ["O", "4i", 0.1998, 0, 0.4724], ["O", "4i", 0.4515, 0, 0.2982], ["O", "8j", 0.1703, 0.3081, 0.2114], ["F", "4i", 0.1065, 0, 0.9325]], "relaxed_in": "r²SCAN", "starting_structure": "a calculated one from the Alexandria database", "slab": {"atoms": 70, "thickness_A": 21.5, "surface_cell": {"a": 6.9, "b": 8.12, "gamma": 115.1}}}, "ground_state": {"method": "r²SCAN", "program": "dft", "energy_above_hull_meV_per_atom": 0, "magnetic_order": "none"}, "run_times": {"this_property": ["The learned potential PET-OMat, first guess at the structure, which DFT may not use (14 atoms): 10 s on 4 vCPUs (AMD EPYC).", "The learned potential PET-OMat, screening and relaxations of candidate slabs, 3 runs (at most 128 atoms): from 1.9 min (1 face) to 13 min (14 faces) on 16 vCPUs (AMD EPYC), summing to 17 min.", "r²SCAN relaxation in a fixed cell, 8 runs (cell with vacuum): from 12 s (28 atoms, 9 k-points, 7 steps) to 47 s (70 atoms, 9 k-points, 7 steps) on 16 vCPUs, summing to 3.3 min.", "r²SCAN single point, 7 runs (cell with vacuum): from 13 s (42 atoms, 6 k-points) to 22 s (56 atoms, 12 k-points) on 16 vCPUs (AMD EPYC), summing to 2.0 min.", "r²SCAN single point, 8 runs: from 10 s (14 atoms, 54 k-points) to 29 s (28 atoms, 16 k-points, cell with vacuum) on 4 vCPUs (AMD EPYC), summing to 2.2 min.", "r²SCAN single point with band energies, 4 runs (cell with vacuum): from 28 s (42 atoms, 16 k-points, bands at 24 k-points) to 47 s (56 atoms, 12 k-points, bands at 29 k-points) on 16 vCPUs (AMD EPYC), summing to 2.4 min.", "r²SCAN single point with band energies, 2 runs (14 atoms, bands at 1 k-point): 8 s (48 k-points) and 8 s (45 k-points) on 4 vCPUs (AMD EPYC).", "HSE06 single point with band energies (14 atoms, 48 k-points, bands at 2 k-points): 12 s on 16 vCPUs (AMD EPYC).", "HSE06 single point, 4 runs (cell with vacuum): from 24 s (28 atoms, 9 k-points) to 68 s (42 atoms, 6 k-points) on 16 vCPUs (AMD EPYC), summing to 2.6 min.", "Together these used 7.5 vCPU-hours.", "These runs were for 4 cuts of its faces together."]}}